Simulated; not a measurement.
{"formula": "Ac(BH4)3", "space_group": "Fm-3c", "property": "electric field gradients and quadrupole couplings", "method": {"name": "r²SCAN", "program": "dft", "known_error": "In our tests on 74 crystals, 83 quadrupole couplings of various elements lay typically 10% from the measured ones, and within 25% four times in five, though small ones can be far off."}, "notes": ["The gradients are for atoms at rest. Vzz is the tensor's principal value of largest size. A coupling is the size of eQVzz/h, for the isotope's tabulated quadrupole moment Q (Stone, IAEA, INDC(NDS)-0833, 2021).", "Our tests had no ²H.", "The values leave out spin–orbit coupling.", "The remaining notes are on the crystal's structure and ground state.", "The gap in r²SCAN is typically 20 to 30% too narrow, by our tests.", "With spin–orbit coupling a gap in r²SCAN is usually too narrow, so it needn't be nearer the real one than the gap without."], "structure": {"cell": {"a": 12.069}, "sites": [["Ac", "8b", 0, 0, 0], ["B", "24c", 0.25, 0, 0], ["H", "96i", 0, 0.0846, 0.1941]], "relaxed_in": "r²SCAN", "starting_structure": "a guess, made by putting other elements into another crystal's structure, and relaxing or resizing it with learned potentials"}, "values": {"sites": {"Ac": {"Vzz_1e21_V_per_m2": 0.0}, "B": {"Vzz_1e21_V_per_m2": -0.106, "asymmetry": 0.0, "Vzz_axis": "along ⟨100⟩", "isotope": "11B", "quadrupole_coupling_size_MHz": 0.104, "highest_NQR_line_MHz": 0.052}, "H": {"Vzz_1e21_V_per_m2": 1.76, "asymmetry": 0.17, "isotope": "2H", "quadrupole_coupling_size_MHz": 0.121, "highest_NQR_line_MHz": 0.096}}}, "ground_state": {"method": "r²SCAN", "program": "dft", "energy_above_hull_meV_per_atom": 0, "magnetic_order": "none"}, "notes_on_the_results": {"notes": ["Among the atoms of B, Vzz lies along 3 different directions.", "By Löwdin's projections, B's p orbital along the axis of Vzz holds 0.94 electrons, and the two across it 0.87 each on average. These counts move charge from anions to cations, so they compare only between sites with like neighbours, and to about 0.03 electron. In our tests an imbalance of under 0.2 electron followed the gradient poorly."]}, "run_times": {"this_property": ["r²SCAN single point with electric field gradients (32 atoms, 5×5×5 k-mesh): 9 s on 4 vCPUs (Intel Xeon).", "r²SCAN single point (32 atoms, 5×5×5 k-mesh): 16 s on 4 vCPUs (Intel Xeon).", "Together these used 1.7 vCPU-minutes."]}}